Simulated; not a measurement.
{"formula": "Zr2Rh2In", "space_group": "P4/mbm", "property": "optical response and colour of a metal", "method": {"name": "r²SCAN", "program": "dft", "known_error": "In our tests on 21 metals, its reflectance near 633 nm missed the measured one by 4 percentage points in the median, but by 19 to 28 in copper, TiN and AuAl₂, and in an earlier test by 38 in VN."}, "notes": ["The spectrum is that of independent particles, without local fields or spin–orbit coupling. The free electrons' damping isn't calculated, but taken as 0.1 eV. The transitions between bands are smeared by 0.1 eV, and their lifetimes, which would smooth peaks and dips, are left out.", "A reflectance is a flat surface's at normal incidence, and the colour is that of its mirror reflection in daylight. They and ε are means over polarisations. The film is free-standing and has that mean ε, and the sunlight is AM1.5G. The sphere is far smaller than the wavelength, and a value for a range is a mean over photon energy. The dip is the lowest clear local minimum from 390 to 750 nm, and its place is only rough.", "The lowest plasmon is taken as the first energy at which ε₁ rises through zero with an ε₂ under 2, or under 5 if that zero is sharp. The strongest peak of energy loss can lie far higher. Over 8 eV ε₁ often grazes zero, so the plasmon can be many eV wide, and another zero could have counted. Its energy hasn't been tested against measurement."], "values": {"unscreened_plasma_energy_of_free_electrons_eV": 3.99, "least_unscreened_plasma_energy_over_polarisations_eV": 3.84, "polarisation_of_plasmon_and_onset": "none, as they are those of the mean ε", "lowest_plasmon_eV": 13.67, "interband_onset_eV": null, "reflectance_percent": {"450 nm": 50, "550 nm": 53, "633 nm": 51, "650 nm": 50}, "permittivity_at_633_nm": {"ε1": 5.5, "ε2": 20}, "dip_in_reflectance": {"wavelength_nm": 670, "reflectance_percent": 49}, "interband_ε2": {"0.5 eV": 81, "0.75 eV": 58, "1 eV": 48, "1.25 eV": 34, "1.5 eV": 19, "2 eV": 21, "3 eV": 18, "5 eV": 12}, "colour_CIELAB": {"L*": 78, "a*": 0, "b*": 3, "C*": 3}, "sunlight_absorbed_by_an_opaque_piece_percent": 41, "daylight_through_a_10_nm_film_percent": 22, "width_of_hyperbolic_range_eV": 0.0, "absorption_of_a_small_sphere_in_water_um2_per_um3": {"400 to 700 nm": 13, "700 to 1350 nm": 5.4}, "mean_interband_ε2_from_800_to_2500_nm": 46}, "structure": {"cell": {"a": 7.533, "c": 3.29}, "sites": [["Zr", "4g", 0.1672, 0.6672, 0], ["Rh", "4h", 0.3681, 0.8681, 0.5], ["In", "2b", 0, 0, 0.5]], "relaxed_in": "r²SCAN", "starting_structure": "a calculated one from the Open Quantum Materials Database"}, "ground_state": {"method": "r²SCAN", "program": "dft", "energy_above_hull_meV_per_atom": 7, "magnetic_order": "none"}, "notes_on_the_results": {"notes": ["The free electrons' plasma energy is 3.99 eV (3.8 across c and 4.3 along c). The mean ε₁ first rises through zero at 1.73 eV, but with an ε₂ of 16 that is too damped to count as a plasmon. The lowest zero that is sharp, or has little loss, is the plasmon at 13.67 eV.", "Up to 8 eV, the mean ε₂ of the transitions between bands has a local peak of 22 at 2.1 eV. It is already over 1 at 0.3 eV, the lowest energy that is looked at, so no onset is given. A clear window, in which it stays under 1 just above the plasmon, is looked for only where the plasmon lies under 5 eV.", "At 633 nm, by axis, ε is 8.8 + 22i across c and −1.1 + 17i along c. Depending on the polarisation, it reflects 51% across c and 53% along c, a contrast of 2 points.", "The absorption of a small sphere of it in water has no strong, clear peak between 0.5 and 5 eV, but rises to 43 μm² per μm³ by 5 eV. The sphere's plasmon needs ε₁ near −3.5 and a small ε₂.", "From 1.58 eV to 2.42 eV, ε₁ is negative for one polarisation and positive for another, and that is the widest of several such stretches. But to count as hyperbolic it has to be larger in size than ε₂ in both, and no such range is 0.05 eV wide. Within that stretch it comes nearest at 1.78 eV, where ε is 5.2 + 17i across c and −4.7 + 15i along c."]}, "run_times": {"this_property": ["r²SCAN single point with independent-particle optics (10 atoms, 288 k-points, 144-point k-mesh for the optics, 169 bands, k·p interpolation between the k-points): 71 s on 4 vCPUs (AMD EPYC)."]}}